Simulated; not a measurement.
{"formula": "Cu3Ag", "space_group": "R-3m", "property": "plasma frequency and Fermi velocity", "method": {"name": "r²SCAN", "program": "The DFT code and BoltzTraP2 26.3.1", "known_error": "In our tests on 28 metals, its plasma frequencies missed the measured ones by 13% in the median and were mostly too high, most of all in the magnets Fe and FeSn, at 1.7 and 2.6 times the measured."}, "notes": ["BoltzTraP2 interpolated the bands from 420 irreducible k-points. The sums over the Fermi surface are at 300 K, without spin–orbit coupling. The plasma frequency is Drude's, unscreened. All electrons are taken to have one mean free path λ, which isn't calculated. Correlations that make electrons heavier are left out."], "caution": "The crystal's structure or ground state is in some doubt; see the notes after the results.", "structure": {"cell": {"a": 2.669, "c": 25.432}, "sites": [["Cu", "3a", 0, 0, 0], ["Cu", "6c", 0, 0, 0.2557], ["Ag", "3b", 0, 0, 0.5]], "relaxed_in": "r²SCAN", "starting_structure": "a calculated one from the Open Quantum Materials Database"}, "values": {"plasma_frequency_eV": 8.74, "rms_fermi_velocity_1e5_m_per_s": 11.8, "resistivity_times_mean_free_path_1e-16_ohm_m2": 7.69, "lowest_plasma_frequency_eV": 8.36, "highest_plasma_frequency_eV": 8.92, "resistivity_times_mean_free_path_along_best_axis_1e-16_ohm_m2": 7.3, "resistivity_times_mean_free_path_along_worst_axis_1e-16_ohm_m2": 8.61}, "ground_state": {"method": "r²SCAN", "program": "dft", "energy_above_hull_meV_per_atom": 114, "magnetic_order": "none"}, "notes_on_the_results": {"notes": ["The plasma frequency is 8.92 eV in the ab plane and 8.36 along c, with a root mean square of 8.74. On their own k-mesh, these sums have 0.28 states per eV and atom at the Fermi level.", "The resistivity times λ is 7.30 × 10⁻¹⁶ Ω m² in the ab plane and 8.61 along c, with a harmonic mean of 7.69.", "The remaining notes are on the crystal's structure and ground state.", "Another structure of this formula, one from OQMD in space group P4/nmm, lies 57 meV per atom below the crystal."]}, "run_times": {"this_property": ["r²SCAN single point with band energies, 3 runs (4 atoms, 1,024 k-points): from 16 s (bands at 320 k-points) to 24 s (bands at 160 k-points) on 4 vCPUs (Intel Xeon), summing to 61 s.", "BoltzTraP2, band interpolation and Boltzmann transport, 2 runs (4 atoms, 4 bands): 9 s (160 irreducible k-points) and 11 s (420 irreducible k-points) on 4 vCPUs (AMD EPYC).", "Together these used 5.4 vCPU-minutes."]}}